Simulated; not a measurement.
{"formula": "AlSeCl7", "space_group": "P1", "property": "spin–orbit splittings at the band edges", "method": {"name": "r²SCAN with spin–orbit coupling", "program": "dft", "known_error": "In our tests on 11 semiconductors with no atom heavier than tellurium, r²SCAN's split-off energies were typically 5% under the measured ones (in Carrier and Wei, arXiv:cond-mat/0403409), while its gaps are usually too narrow, and its spin splittings have had only one test against measurement (Sakano et al., arXiv:1205.3005)."}, "notes": ["The bands, and so the gap, were made self-consistent with spin–orbit coupling, with no atom moved.", "Coordinates of k are in the reciprocal axes of the conventional cell.", "The remaining notes are on the crystal's structure and ground state.", "In a crystal of molecules, the gap in r²SCAN+rVV10 was typically 35 to 45% narrower than by G₀W₀ in our tests."], "structure": {"cell": {"a": 6.257, "b": 8.141, "c": 9.651, "alpha": 85.5, "beta": 77.42, "gamma": 83.06}, "sites": [["Al", "1a", 0, 0, 0], ["Al", "1a", 0.2617, 0.4316, 0.4375], ["Se", "1a", 0.5825, 0.6006, 0.0083], ["Se", "1a", 0.8029, 0.0383, 0.4824], ["Cl", "1a", 0.0423, 0.2054, 0.8515], ["Cl", "1a", 0.0882, 0.9262, 0.5601], ["Cl", "1a", 0.0865, 0.059, 0.1933], ["Cl", "1a", 0.209, 0.7891, 0.9058], ["Cl", "1a", 0.2732, 0.6359, 0.2784], ["Cl", "1a", 0.3489, 0.5104, 0.6187], ["Cl", "1a", 0.4424, 0.3768, 0.9864], ["Cl", "1a", 0.4715, 0.2214, 0.3441], ["Cl", "1a", 0.5802, 0.0787, 0.6839], ["Cl", "1a", 0.6849, 0.8132, 0.4371], ["Cl", "1a", 0.6633, 0.9411, 0.0493], ["Cl", "1a", 0.7793, 0.6187, 0.7958], ["Cl", "1a", 0.836, 0.502, 0.1216], ["Cl", "1a", 0.9237, 0.3752, 0.4853]], "relaxed_in": "r²SCAN+rVV10", "starting_structure": "a calculated one from the Materials Project"}, "values": {"r²SCAN_gap_without_the_coupling_eV": 3.17, "r²SCAN_gap_with_the_coupling_eV": 3.1, "valence_top_at": "near k = (0.17, 0.17, −0.17)", "conduction_bottom_at": "near k = (0.42, 0.25, 0.08)", "valence_spin_splitting_meV": 29, "conduction_spin_splitting_meV": 52}, "ground_state": {"method": "r²SCAN+rVV10", "program": "dft", "energy_above_hull_meV_per_atom": 0, "magnetic_order": "none"}, "notes_on_the_results": {"notes": ["Without the coupling, neither edge is a threefold level that lies clear of the other bands, so no split-off energy is given.", "Spins at the valence edge: the band's two branches lie 29 meV apart, with their spins roughly along [2 1 3]. The edge is a valley away from the k-points at which time reversal makes them meet, so it has no linear coefficient.", "Spins at the conduction edge: the band's two branches lie 52 meV apart, with their spins roughly along [1 −2 −3]. The edge is a valley away from the k-points at which time reversal makes them meet, so it has no linear coefficient. Of such points the band comes nearest to the edge at the zone-boundary point k = (0, 0, 0.5), 20 meV higher, near which its branches part by 2αk, with α of 0.13 eV Å roughly along [2 3 −1], 0.07 roughly along [0 1 3], and next to nothing at right angles to both."]}, "run_times": {"this_property": ["r²SCAN single point (18 atoms, 24 k-points): 24 s on 4 vCPUs (AMD EPYC).", "r²SCAN single point (18 atoms, 90 k-points): 20 s on 16 vCPUs (AMD EPYC).", "r²SCAN single point with band energies, 2 runs (18 atoms, 24 k-points): 17 s (bands at 52 k-points) and 24 s (bands at 92 k-points) on 16 vCPUs (AMD EPYC).", "r²SCAN+SOC single point with band energies (18 atoms, 24 k-points, with a search for the band edges over many further k-points): 1.8 min on 16 vCPUs (AMD EPYC).", "Together these used 47 vCPU-minutes."]}}